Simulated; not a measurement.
{"formula": "Co3Mn5O16", "space_group": "Cm", "property": "magnetic ground state among collinear orders", "method": {"name": "r²SCAN+U (U = 2.3 eV on Co and 1.7 eV on Mn)", "program": "dft", "known_error": "On oxides and halides with a U in our tests, it told rightly whether a magnet has a net moment or is an antiferromagnet in 158 of 184, missed measured ordered moments by 0.3 μB on average, and gave an order to 10 of 11 that really have none. Its competing phases and elements may have used any of our builds. Put on one zero, their energies agreed within 0.13 meV per atom in nine of ten, but about one magnetic run in fifty ended in another state."}, "notes": ["The moments are spins alone, and a site's is that within a sphere whose radius is about 0.4 of its atom's shortest bond.", "A label such as Co1 counts that element's sites, in the structure's order.", "In our tests on oxides, the gap in r²SCAN with a U missed measured ones by 0.5 eV on average, and was about as often too wide as too narrow."], "caution": "Some of these results are doubtful; see the notes after them.", "structure": {"cell": {"a": 9.689, "b": 5.611, "c": 8.643, "beta": 90.84}, "sites": [["Co", "2a", 0, 0, 0], ["Co", "4b", 0.0829, 0.2509, 0.4989], ["Mn", "2a", 0.3337, 0, 0.4943], ["Mn", "2a", 0.5001, 0, 0.224], ["Mn", "2a", 0.8333, 0, 0.7216], ["Mn", "4b", 0.2505, 0.2509, 0.9951], ["O", "2a", 0.0016, 0, 0.6021], ["O", "2a", 0.1652, 0, 0.3876], ["O", "2a", 0.1658, 0, 0.8871], ["O", "2a", 0.334, 0, 0.1081], ["O", "2a", 0.4996, 0, 0.6076], ["O", "2a", 0.6467, 0, 0.3727], ["O", "2a", 0.6858, 0, 0.8638], ["O", "2a", 0.8329, 0, 0.1076], ["O", "4b", 0.0827, 0.2486, 0.1058], ["O", "4b", 0.2488, 0.2503, 0.6059], ["O", "4b", 0.409, 0.2814, 0.8679], ["O", "4b", 0.428, 0.2224, 0.3668]], "relaxed_in": "r²SCAN+U (U = 2.3 eV on Co and 1.7 eV on Mn)", "starting_structure": "a calculated one from the Materials Project"}, "values": {"magnetic_order": "ferrimagnetic", "kind_of_order_is_decided_in_this_method": true, "net_moment_μB_per_formula_unit": 2.0, "magnetisation_T": 0.099, "site_moments_μB": {"Co1": 0.92, "Co2": -0.92, "Mn1": -2.56, "Mn2": -2.62, "Mn3": 2.66, "Mn4": 2.58, "O1": -0.12, "O2": 0.1, "O3": -0.04, "O5": 0.1, "O6": 0.08, "O7": -0.09, "O8": -0.05, "O9": 0.08, "O10": -0.08, "O11": -0.1, "O12": 0.09}, "list_of_orders": [{"order": "the ground state's order (spins opposed in none of the Co2–Mn1 pairs at 2.79 Å, none of the Co1–Mn4 pairs at 2.79 Å, none of the Co2–Mn2 pairs at 2.86 Å, none of the Co1–Mn3 pairs at 2.87 Å and all of the Co2–Mn3 pairs at 3.39 Å)", "energy_meV_per_magnetic_atom": -19.9}, {"order": "spins opposed in none of the Co2–Mn1 pairs at 2.79 Å, none of the Co1–Mn4 pairs at 2.79 Å, none of the Co2–Mn2 pairs at 2.86 Å, all of the Co1–Mn3 pairs at 2.87 Å and all of the Co2–Mn3 pairs at 3.39 Å", "energy_meV_per_magnetic_atom": -18.2}, {"order": "spins opposed in none of the Co2–Mn1 pairs at 2.79 Å, none of the Co1–Mn4 pairs at 2.79 Å, all of the Co2–Mn2 pairs at 2.86 Å, none of the Co1–Mn3 pairs at 2.87 Å and all of the Co2–Mn3 pairs at 3.39 Å", "energy_meV_per_magnetic_atom": -17.5}, {"order": "spins opposed in all of the Co2–Mn1 pairs at 2.79 Å, none of the Co1–Mn4 pairs at 2.79 Å, none of the Co2–Mn2 pairs at 2.86 Å, none of the Co1–Mn3 pairs at 2.87 Å and all of the Co2–Mn3 pairs at 3.39 Å", "energy_meV_per_magnetic_atom": -16.0}, {"order": "parallel spins", "energy_meV_per_magnetic_atom": 0}]}, "ground_state": {"method": "r²SCAN+U", "program": "dft", "energy_above_hull_meV_per_atom": 99}, "notes_on_the_results": {"notes": ["By their coarse meshes of k-points, the list's energies can be several meV off.", "Spins are parallel out to 2.88 Å, and opposed in all of the Co2–Mn3 pairs at 3.38 Å and in all of the Mn2–Mn4 pairs at 3.41 Å.", "This is the lowest state found from 60 collinear starts. The list's distances and energies, per Co or Mn atom, are from rougher runs with fewer k-points, on the structure relaxed from parallel spins. With the two compared states relaxed and with the full k-points, this state lies 21 meV per Co or Mn atom below parallel spins. Started afresh on this state's own structure, with no atom moved, parallel spins lie 22 meV per Co or Mn atom above it. The list leaves out further states, from −17.2 up.", "The electrons with a U may settle in several states, and this is the lowest that a search found in this cell. A run that starts from free atoms' orbitals, with high parallel spins, ends instead in a metal. That lies 121 meV per atom above the lowest state that a search of the orbitals finds, with both on a starting guess that a learned potential had relaxed and DFT hadn't."]}}